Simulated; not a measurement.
{"formula": "BaMgCu2", "space_group": "P6_3/mmc", "property": "plasma frequency and Fermi velocity", "method": {"name": "r²SCAN", "program": "The DFT code and BoltzTraP2 26.3.1", "known_error": "In our tests on 28 metals, its plasma frequencies missed the measured ones by 13% in the median and were mostly too high, most of all in the magnets Fe and FeSn, at 1.7 and 2.6 times the measured."}, "notes": ["BoltzTraP2 interpolated the bands from 3900 irreducible k-points. The sums over the Fermi surface are at 300 K, without spin–orbit coupling. The plasma frequency is Drude's, unscreened. All electrons are taken to have one mean free path λ, which isn't calculated. Correlations that make electrons heavier are left out."], "values": {"plasma_frequency_eV": 4.45, "rms_fermi_velocity_1e5_m_per_s": 5.68, "resistivity_times_mean_free_path_1e-16_ohm_m2": 15.5, "lowest_plasma_frequency_eV": 3.4, "highest_plasma_frequency_eV": 4.89, "resistivity_times_mean_free_path_along_best_axis_1e-16_ohm_m2": 13.4, "resistivity_times_mean_free_path_along_worst_axis_1e-16_ohm_m2": 22.2}, "structure": {"cell": {"a": 4.54, "c": 11.163}, "sites": [["Ba", "2c", "1/3", "2/3", 0.25], ["Mg", "2a", 0, 0, 0], ["Cu", "4f", "1/3", "2/3", 0.5299]], "relaxed_in": "r²SCAN", "starting_structure": "a calculated one from the Alexandria database"}, "ground_state": {"method": "r²SCAN", "program": "dft", "energy_above_hull_meV_per_atom": 61, "magnetic_order": "none"}, "notes_on_the_results": {"notes": ["The plasma frequency is 4.89 eV in the ab plane and 3.40 along c, with a root mean square of 4.45. On their own k-mesh, these sums have 0.59 states per eV and atom at the Fermi level.", "The resistivity times λ is 13.4 × 10⁻¹⁶ Ω m² in the ab plane and 22.2 along c, with a harmonic mean of 15.5."]}, "run_times": {"this_property": ["r²SCAN single point with band energies, 2 runs (8 atoms, 324 k-points): 15 s (bands at 42 k-points) and 24 s (bands at 108 k-points) on 4 vCPUs (AMD EPYC).", "r²SCAN single point with band energies, 11 runs (8 atoms, 324 k-points): from 10 s (bands at 220 k-points) to 39 s (bands at 320 k-points) on 16 vCPUs, summing to 3.9 min.", "BoltzTraP2, band interpolation and Boltzmann transport, 5 runs (8 atoms, 5 bands): from 6 s (108 irreducible k-points) to 20 s (1,386 irreducible k-points) on 4 vCPUs (AMD EPYC), summing to 48 s.", "BoltzTraP2, band interpolation and Boltzmann transport (8 atoms, 5 bands, 3,900 irreducible k-points): 98 s on 32 vCPUs (AMD EPYC).", "Together these used 2.0 vCPU-hours."]}}